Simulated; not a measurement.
{"formula": "C2H10Br2N4OS2", "space_group": "P2/c", "property": "band gap under pressure", "method": {"name": "r²SCAN+rVV10, from cells of slightly less and more volume with the shape and atoms relaxed, at 0 K", "program": "dft", "known_error": "In our tests of r²SCAN on nine mostly stiff crystals without moments, the gap's dE/d ln V was on average 1.0 eV from the measured one and its dE/dP 7 meV per GPa, though a soft crystal's error per GPa can be many times that."}, "notes": ["Its molecules, chains or layers are only weakly bound to one another, so the modulus, and any slope per GPa, is rough.", "The remaining notes are on the crystal's structure and ground state.", "In a crystal of molecules, the gap in r²SCAN+rVV10 was typically 35 to 45% narrower than by G₀W₀ in our tests."], "caution": "Some of these results are doubtful; see the notes after them.", "values": {"gap_slope_with_pressure_meV_per_GPa": -28.8, "gap_slope_with_log_volume_eV": 0.39, "least_direct_gap_slope_with_log_volume_eV": 0.14, "hydrostatic_bulk_modulus_GPa": 13.7}, "structure": {"cell": {"a": 8.607, "b": 4.92, "c": 12.242, "beta": 99.13}, "sites": [["C", "4g", 0.3205, 0.0896, 0.1458], ["H", "4g", 0.0624, 0.3399, 0.8035], ["H", "4g", 0.0967, 0.0313, 0.1732], ["H", "4g", 0.1224, 0.2779, 0.073], ["H", "4g", 0.3732, 0.3593, 0.0348], ["H", "4g", 0.4628, 0.1796, 0.3952], ["O", "2e", 0, 0.7816, 0.25], ["N", "4g", 0.1698, 0.1425, 0.1319], ["N", "4g", 0.4192, 0.2157, 0.0922], ["S", "4g", 0.3814, 0.1694, 0.7454], ["Br", "4g", 0.2027, 0.3625, 0.4267]], "relaxed_in": "r²SCAN+rVV10", "starting_structure": "a measured one from the Crystallography Open Database"}, "ground_state": {"method": "r²SCAN+rVV10", "program": "dft", "energy_above_hull_meV_per_atom": 95, "band_gap_eV": 3.52, "magnetic_order": "none"}, "notes_on_the_results": {"notes": ["With 2% less and more volume (steps of 0.02 in ln V), and the shape and atoms relaxed, the pressure changes by +0.29 and −0.26 GPa, which is a bulk modulus of 13.7 GPa. Each 1% of volume changes a by 0.06%, b by 0.63% and c by 0.33%, and the angles too.", "The r²SCAN+rVV10 gap changes by −9 meV when squeezed and by +7 meV when stretched, so dE/d ln V is 0.39 eV and dE/dP is −28.8 meV per GPa.", "The least direct gap changes by −4 meV when squeezed and by +1 meV when stretched, so its dE/d ln V is 0.14 eV and its dE/dP is −10.4 meV per GPa. The two sides differ, so that slope is rough.", "A slope of under 1 eV in the volume is within the method's error, so even its sign is unsure."]}, "run_times": {"this_property": ["r²SCAN+rVV10 relaxation in a fixed cell, 9 runs (42 atoms, 80 k-points): from 17 s (1 step) to 47 s (8 steps) on 16 vCPUs, summing to 4.8 min.", "r²SCAN+rVV10 single point with band energies, 3 runs (42 atoms, 24 k-points, bands at 34 k-points): 8 to 16 s each on 16 vCPUs, summing to 36 s.", "Together these used 87 vCPU-minutes."]}}